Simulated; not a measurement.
{"material": "amorphous Ge₀.₇Hf₀.₃O₂ on GaN", "family": "amorphous insulators on GaN and silicon carbide", "design": {"channel": "GaN", "host": "Ge", "guest": "Hf", "share": 0.3, "nitrogen": 0}, "what": "one periodic stack of amorphous Ge₀.₇Hf₀.₃O₂ and GaN(0001), with two interfaces", "formula": "Ga120Hf12Ge28H18N120O89", "method": "Quenched from the melt with the learned potential PET-MAD, and partly relaxed in r²SCAN with the channel's inner planes held. The barriers use this stack's line-up, HSE06 edges for the channel, and dielectric-dependent PBE0 edges for the vibrating glass. The channel is two mirrored halves, whose backs are capped with hydrogen and face each other across a gap.", "check_against_measurements": {"summary": "Barriers for holes were compared with 18 photoemission values from three groups, mostly of simple oxides on GaN. A change of insulator within one group's values was 0.63 eV off, against 1.03 eV for predicting no change, but among the metal oxides alone it was hardly better than predicting no change. Barriers for electrons failed the same check (1.6 eV off, no better than no change), and oxynitrides, the interface's own dipole and the other properties are unchecked.", "properties": {"barrier for holes": {"bar": "missed, with an error in a change of 0.63 eV, where 0.5 was allowed and predicting no change gives 1.03", "least_change_taken_as_resolved": "0.65 eV"}}, "failed": {"barrier for electrons": "an error in a change of 1.63 eV, against a bar of 0.50 and 1.60 for predicting no change"}}, "known_limit": "Against 12 measured cases on GaN and SiC, ten of this method's conduction edges were within about 0.8 eV, as often high as low. MgO's was about 3 eV too low, and that of an oxide of Al and Ti 1.5 eV too high. So a change in the barrier for electrons between insulators was no better than predicting none.", "caveats": ["By our own rule, a cell is partly crystallised if its cations' strongest Bragg peak is over half a perfect crystal's. Glassy ones have 0.15 to 0.4 of it, and some lie between.", "The hybrid's gaps of these glasses can miss those of real films by about 2 eV either way. Silica's is 9.9 eV against a measured 8.9 (Afanas'ev and Stesmans, 2000), and MgO's barriers on GaN are 2.3 eV for holes and 0.1 for electrons, against a measured 1.2 and 2.8 (Supardan and colleagues, 2019)."], "quench_ps": 13.8, "partly_crystallised": false, "strongest_bragg_peak_of_the_cations": 0.268, "barriers_ev": {"electrons": 0.738, "holes": 2.692}, "r2scan_gap_at_one_k_point_ev": 2.3, "largest_force_left_ev_angstrom": 0.099, "structure_from_learned_potential": {"lattice_angstrom": [[9.567, 5.524, 0.0], [-9.567, 5.524, 0.0], [0.0, 0.0, 48.575]], "sites_fractional": [["Ga", 0.9972, 0.498, 0.5763], ["Ga", 0.1644, 0.8331, 0.5798], ["Ga", 0.9948, 0.0022, 0.5794], ["Ga", 0.1652, 0.3344, 0.5761], ["Ga", 0.3292, 0.6658, 0.5767], ["Ga", 0.3283, 0.1656, 0.5787], ["Ga", 0.4975, 0.5027, 0.5766], ["Ga", 0.6626, 0.8337, 0.575], ["Ga", 0.4937, 0.0021, 0.5791], ["Ga", 0.6631, 0.3329, 0.5779], ["Ga", 0.8291, 0.6646, 0.5784], ["Ga", 0.8299, 0.1681, 0.5757], ["N", 0.1623, 0.6671, 0.5644], ["N", 0.3272, 0.0005, 0.5642], ["N", 0.1619, 0.1649, 0.5648], ["N", 0.3302, 0.4997, 0.5634], ["N", 0.4956, 0.8351, 0.5646], ["N", 0.4947, 0.3324, 0.5651], ["N", 0.6671, 0.6686, 0.5634], ["N", 0.8313, 0.001, 0.5638], ["N", 0.6626, 0.1667, 0.5644], ["N", 0.8305, 0.5006, 0.5644], ["N", 0.9955, 0.8344, 0.5666], ["N", 0.9981, 0.3324, 0.5631], ["Ga", 0.1661, 0.6674, 0.5244], ["Ga", 0.3323, 1.0, 0.5247], ["Ga", 0.1662, 0.1658, 0.5246], ["Ga", 0.333, 0.5, 0.5238], ["Ga", 0.4991, 0.8342, 0.5243], ["Ga", 0.4988, 0.3325, 0.5247], ["Ga", 0.6674, 0.6668, 0.5238], ["Ga", 0.8341, 0.0004, 0.5239], ["Ga", 0.6655, 0.1664, 0.5244], ["Ga", 0.8327, 0.5002, 0.5244], ["Ga", 0.9998, 0.8337, 0.5255], ["Ga", 0.0, 0.3333, 0.5235], ["N", 0.0, 0.5, 0.511], ["N", 0.1667, 0.8333, 0.511], ["N", 0.0, 0.0, 0.511], ["N", 0.1667, 0.3333, 0.511], ["N", 0.3333, 0.6667, 0.511], ["N", 0.3333, 0.1667, 0.511], ["N", 0.5, 0.5, 0.511], ["N", 0.6667, 0.8333, 0.511], ["N", 0.5, 0.0, 0.511], ["N", 0.6667, 0.3333, 0.511], ["N", 0.8333, 0.6667, 0.511], ["N", 0.8333, 0.1667, 0.511], ["Ga", 0.0, 0.5, 0.4707], ["Ga", 0.1667, 0.8333, 0.4707], ["Ga", 0.0, 0.0, 0.4707], ["Ga", 0.1667, 0.3333, 0.4707], ["Ga", 0.3333, 0.6667, 0.4707], ["Ga", 0.3333, 0.1667, 0.4707], ["Ga", 0.5, 0.5, 0.4707], ["Ga", 0.6667, 0.8333, 0.4707], ["Ga", 0.5, 0.0, 0.4707], ["Ga", 0.6667, 0.3333, 0.4707], ["Ga", 0.8333, 0.6667, 0.4707], ["Ga", 0.8333, 0.1667, 0.4707], ["N", 0.1667, 0.6667, 0.4575], ["N", 0.3333, 1.0, 0.4575], ["N", 0.1667, 0.1667, 0.4575], ["N", 0.3333, 0.5, 0.4575], ["N", 0.5, 0.8333, 0.4575], ["N", 0.5, 0.3333, 0.4575], ["N", 0.6667, 0.6667, 0.4575], ["N", 0.8333, 1.0, 0.4575], ["N", 0.6667, 0.1667, 0.4575], ["N", 0.8333, 0.5, 0.4575], ["N", 0.0, 0.8333, 0.4575], ["N", 1.0, 0.3333, 0.4575], ["Ga", 0.1667, 0.6667, 0.4172], ["Ga", 0.3333, 1.0, 0.4172], ["Ga", 0.1667, 0.1667, 0.4172], ["Ga", 0.3333, 0.5, 0.4172], ["Ga", 0.5, 0.8333, 0.4172], ["Ga", 0.5, 0.3333, 0.4172], ["Ga", 0.6667, 0.6667, 0.4172], ["Ga", 0.8333, 1.0, 0.4172], ["Ga", 0.6667, 0.1667, 0.4172], ["Ga", 0.8333, 0.5, 0.4172], ["Ga", 0.0, 0.8333, 0.4172], ["Ga", 1.0, 0.3333, 0.4172], ["N", 0.0, 0.5, 0.404], ["N", 0.1667, 0.8333, 0.404], ["N", 0.0, 0.0, 0.404], ["N", 0.1667, 0.3333, 0.404], ["N", 0.3333, 0.6667, 0.404], ["N", 0.3333, 0.1667, 0.404], ["N", 0.5, 0.5, 0.404], ["N", 0.6667, 0.8333, 0.404], ["N", 0.5, 0.0, 0.404], ["N", 0.6667, 0.3333, 0.404], ["N", 0.8333, 0.6667, 0.404], ["N", 0.8333, 0.1667, 0.404], ["Ga", 0.0, 0.5, 0.3637], ["Ga", 0.1667, 0.8333, 0.3637], ["Ga", 0.0, 0.0, 0.3637], ["Ga", 0.1667, 0.3333, 0.3637], ["Ga", 0.3333, 0.6667, 0.3637], ["Ga", 0.3333, 0.1667, 0.3637], ["Ga", 0.5, 0.5, 0.3637], ["Ga", 0.6667, 0.8333, 0.3637], ["Ga", 0.5, 0.0, 0.3637], ["Ga", 0.6667, 0.3333, 0.3637], ["Ga", 0.8333, 0.6667, 0.3637], ["Ga", 0.8333, 0.1667, 0.3637], ["N", 0.1667, 0.6667, 0.3506], ["N", 0.3333, 1.0, 0.3506], ["N", 0.1667, 0.1667, 0.3506], ["N", 0.3333, 0.5, 0.3506], ["N", 0.5, 0.8333, 0.3506], ["N", 0.5, 0.3333, 0.3506], ["N", 0.6667, 0.6667, 0.3506], ["N", 0.8333, 1.0, 0.3506], ["N", 0.6667, 0.1667, 0.3506], ["N", 0.8333, 0.5, 0.3506], ["N", 0.0, 0.8333, 0.3506], ["N", 1.0, 0.3333, 0.3506], ["H", 0.3333, 1.0, 0.3296], ["H", 0.1667, 0.1667, 0.3296], ["H", 0.3333, 0.5, 0.3296], ["H", 0.5, 0.8333, 0.3296], ["H", 0.6667, 0.6667, 0.3296], ["H", 0.6667, 0.1667, 0.3296], ["H", 0.8333, 0.5, 0.3296], ["H", 0.0, 0.8333, 0.3296], ["H", 1.0, 0.3333, 0.3296], ["Ga", 0.003, 0.5034, 0.9982], ["Ga", 0.169, 0.8337, 0.0009], ["Ga", 0.0006, 0.9932, 0.0018], ["Ga", 0.17, 0.3346, 0.0016], ["Ga", 0.3285, 0.6609, 0.9996], ["Ga", 0.3357, 0.1667, 0.002], ["Ga", 0.4983, 0.4958, 0.0018], ["Ga", 0.6652, 0.8233, 0.9983], ["Ga", 0.5037, 0.0037, 0.9974], ["Ga", 0.6687, 0.3293, 0.0007], ["Ga", 0.8341, 0.663, 0.9997], ["Ga", 0.8413, 0.1647, 0.9981], ["N", 0.1662, 0.6662, 0.0135], ["N", 0.3387, 0.002, 0.0136], ["N", 0.1674, 0.1641, 0.0141], ["N", 0.335, 0.4992, 0.0147], ["N", 0.4993, 0.8321, 0.0106], ["N", 0.503, 0.3316, 0.014], ["N", 0.6665, 0.661, 0.0137], ["N", 0.8309, 0.9933, 0.0124], ["N", 0.6738, 0.1642, 0.0124], ["N", 0.8352, 0.496, 0.0131], ["N", 0.9991, 0.8277, 0.0141], ["N", 0.0027, 0.3361, 0.0124], ["Ga", 0.1662, 0.666, 0.0532], ["Ga", 0.3347, 0.0001, 0.0534], ["Ga", 0.1668, 0.1664, 0.0539], ["Ga", 0.3336, 0.5002, 0.054], ["Ga", 0.5, 0.8335, 0.052], ["Ga", 0.5009, 0.3335, 0.0539], ["Ga", 0.6672, 0.6665, 0.0534], ["Ga", 0.8323, 0.9991, 0.0528], ["Ga", 0.6678, 0.1658, 0.0527], ["Ga", 0.8342, 0.4997, 0.053], ["Ga", 0.9997, 0.8321, 0.0537], ["Ga", 0.9997, 0.3341, 0.0528], ["N", 0.0, 0.5, 0.0666], ["N", 0.1667, 0.8333, 0.0666], ["N", 0.0, 0.0, 0.0666], ["N", 0.1667, 0.3333, 0.0666], ["N", 0.3333, 0.6667, 0.0666], ["N", 0.3333, 0.1667, 0.0666], ["N", 0.5, 0.5, 0.0666], ["N", 0.6667, 0.8333, 0.0666], ["N", 0.5, 0.0, 0.0666], ["N", 0.6667, 0.3333, 0.0666], ["N", 0.8333, 0.6667, 0.0666], ["N", 0.8333, 0.1667, 0.0666], ["Ga", 0.0, 0.5, 0.1069], ["Ga", 0.1667, 0.8333, 0.1069], ["Ga", 0.0, 0.0, 0.1069], ["Ga", 0.1667, 0.3333, 0.1069], ["Ga", 0.3333, 0.6667, 0.1069], ["Ga", 0.3333, 0.1667, 0.1069], ["Ga", 0.5, 0.5, 0.1069], ["Ga", 0.6667, 0.8333, 0.1069], ["Ga", 0.5, 0.0, 0.1069], ["Ga", 0.6667, 0.3333, 0.1069], ["Ga", 0.8333, 0.6667, 0.1069], ["Ga", 0.8333, 0.1667, 0.1069], ["N", 0.1667, 0.6667, 0.1201], ["N", 0.3333, 1.0, 0.1201], ["N", 0.1667, 0.1667, 0.1201], ["N", 0.3333, 0.5, 0.1201], ["N", 0.5, 0.8333, 0.1201], ["N", 0.5, 0.3333, 0.1201], ["N", 0.6667, 0.6667, 0.1201], ["N", 0.8333, 1.0, 0.1201], ["N", 0.6667, 0.1667, 0.1201], ["N", 0.8333, 0.5, 0.1201], ["N", 0.0, 0.8333, 0.1201], ["N", 1.0, 0.3333, 0.1201], ["Ga", 0.1667, 0.6667, 0.1604], ["Ga", 0.3333, 1.0, 0.1604], ["Ga", 0.1667, 0.1667, 0.1604], ["Ga", 0.3333, 0.5, 0.1604], ["Ga", 0.5, 0.8333, 0.1604], ["Ga", 0.5, 0.3333, 0.1604], ["Ga", 0.6667, 0.6667, 0.1604], ["Ga", 0.8333, 1.0, 0.1604], ["Ga", 0.6667, 0.1667, 0.1604], ["Ga", 0.8333, 0.5, 0.1604], ["Ga", 0.0, 0.8333, 0.1604], ["Ga", 1.0, 0.3333, 0.1604], ["N", 0.0, 0.5, 0.1736], ["N", 0.1667, 0.8333, 0.1736], ["N", 0.0, 0.0, 0.1736], ["N", 0.1667, 0.3333, 0.1736], ["N", 0.3333, 0.6667, 0.1736], ["N", 0.3333, 0.1667, 0.1736], ["N", 0.5, 0.5, 0.1736], ["N", 0.6667, 0.8333, 0.1736], ["N", 0.5, 0.0, 0.1736], ["N", 0.6667, 0.3333, 0.1736], ["N", 0.8333, 0.6667, 0.1736], ["N", 0.8333, 0.1667, 0.1736], ["Ga", 0.0, 0.5, 0.2139], ["Ga", 0.1667, 0.8333, 0.2139], ["Ga", 0.0, 0.0, 0.2139], ["Ga", 0.1667, 0.3333, 0.2139], ["Ga", 0.3333, 0.6667, 0.2139], ["Ga", 0.3333, 0.1667, 0.2139], ["Ga", 0.5, 0.5, 0.2139], ["Ga", 0.6667, 0.8333, 0.2139], ["Ga", 0.5, 0.0, 0.2139], ["Ga", 0.6667, 0.3333, 0.2139], ["Ga", 0.8333, 0.6667, 0.2139], ["Ga", 0.8333, 0.1667, 0.2139], ["N", 0.1667, 0.6667, 0.227], ["N", 0.3333, 1.0, 0.227], ["N", 0.1667, 0.1667, 0.227], ["N", 0.3333, 0.5, 0.227], ["N", 0.5, 0.8333, 0.227], ["N", 0.5, 0.3333, 0.227], ["N", 0.6667, 0.6667, 0.227], ["N", 0.8333, 1.0, 0.227], ["N", 0.6667, 0.1667, 0.227], ["N", 0.8333, 0.5, 0.227], ["N", 0.0, 0.8333, 0.227], ["N", 1.0, 0.3333, 0.227], ["H", 0.3333, 1.0, 0.248], ["H", 0.1667, 0.1667, 0.248], ["H", 0.3333, 0.5, 0.248], ["H", 0.5, 0.8333, 0.248], ["H", 0.6667, 0.6667, 0.248], ["H", 0.6667, 0.1667, 0.248], ["H", 0.8333, 0.5, 0.248], ["H", 0.0, 0.8333, 0.248], ["H", 1.0, 0.3333, 0.248], ["Ge", 0.0323, 0.3594, 0.7622], ["O", 0.715, 0.6529, 0.8219], ["O", 0.4129, 0.6329, 0.7731], ["Ge", 0.4988, 0.1666, 0.9417], ["O", 0.9824, 0.2219, 0.6571], ["O", 0.7944, 0.8736, 0.6594], ["O", 0.9512, 0.8977, 0.8147], ["O", 0.4709, 0.0189, 0.6151], ["O", 0.3066, 0.1785, 0.7227], ["Hf", 0.3074, 0.6574, 0.7445], ["O", 0.8531, 0.2153, 0.8852], ["O", 0.9291, 0.7169, 0.8585], ["Hf", 0.3138, 0.9903, 0.639], ["Ge", 0.8939, 0.8541, 0.7798], ["Hf", 0.1087, 0.0939, 0.7303], ["Ge", 0.7457, 0.2339, 0.7316], ["O", 0.5938, 0.2991, 0.914], ["O", 0.6567, 0.3353, 0.6153], ["O", 0.8113, 0.1625, 0.7088], ["Ge", 0.2999, 0.306, 0.9444], ["Ge", 0.2423, 0.1656, 0.8535], ["O", 0.3573, 0.1945, 0.9623], ["Hf", 0.0611, 0.3229, 0.6943], ["O", 0.2043, 0.7707, 0.8598], ["O", 0.8252, 0.0622, 0.8133], ["O", 0.5423, 0.8135, 0.8185], ["O", 0.7129, 0.3644, 0.7154], ["O", 0.3741, 0.378, 0.9129], ["O", 0.6824, 0.8496, 0.6134], ["O", 0.0624, 0.8253, 0.908], ["O", 0.4147, 0.0721, 0.7902], ["O", 0.2663, 0.1805, 0.8149], ["O", 0.1493, 0.3244, 0.6146], ["Ge", 0.5791, 0.6279, 0.9424], ["O", 0.2847, 0.5382, 0.7101], ["O", 0.3165, 0.6446, 0.6135], ["O", 0.6534, 0.5496, 0.921], ["O", 0.6151, 0.5115, 0.8698], ["O", 0.8032, 0.64, 0.6175], ["Ge", 0.7469, 0.4753, 0.6364], ["O", 0.6253, 0.0071, 0.7724], ["O", 0.0161, 0.9896, 0.964], ["O", 0.4656, 0.3304, 0.7678], ["O", 0.8219, 0.6362, 0.9629], ["O", 0.6579, 0.7802, 0.9615], ["O", 0.7274, 0.8304, 0.7767], ["O", 0.893, 0.72, 0.7607], ["Ge", 0.0935, 0.8228, 0.8735], ["O", 0.0989, 0.191, 0.8493], ["Hf", 0.0294, 0.1354, 0.8112], ["Ge", 0.4166, 0.7468, 0.9021], ["O", 0.4466, 0.6114, 0.6628], ["Ge", 0.4288, 0.2347, 0.7984], ["O", 0.0757, 0.3079, 0.7922], ["O", 0.6576, 0.3217, 0.9623], ["O", 0.4294, 0.5008, 0.8228], ["O", 0.8447, 0.1681, 0.6142], ["O", 0.5596, 0.1493, 0.7393], ["Hf", 0.4971, 0.3094, 0.7295], ["O", 0.5189, 0.0428, 0.9604], ["O", 0.2925, 0.1523, 0.617], ["O", 0.5156, 0.5475, 0.6125], ["Hf", 0.6443, 0.6693, 0.6391], ["Hf", 0.1524, 0.1608, 0.6434], ["O", 0.1475, 0.1527, 0.9259], ["O", 0.3671, 0.6548, 0.8703], ["Ge", 0.3836, 0.4845, 0.69], ["O", 0.9992, 0.5242, 0.959], ["O", 0.6882, 0.0217, 0.658], ["O", 0.281, 0.5967, 0.9645], ["Ge", 0.0137, 0.3462, 0.6299], ["Hf", 0.167, 0.9666, 0.936], ["Ge", 0.9717, 0.3909, 0.8923], ["Ge", 0.8386, 0.7871, 0.8429], ["O", 0.101, 0.4216, 0.9175], ["O", 0.0782, 0.9068, 0.7238], ["O", 0.0586, 0.4646, 0.8609], ["O", 0.5037, 0.4703, 0.7101], ["O", 0.1404, 0.4862, 0.6582], ["O", 0.5602, 0.9141, 0.8967], ["O", 0.6551, 0.5207, 0.6602], ["Ge", 0.6788, 0.9294, 0.7973], ["O", 0.4782, 0.65, 0.9183], ["O", 0.8839, 0.168, 0.9612], ["O", 0.3497, 0.8534, 0.7493], ["O", 0.5694, 0.3461, 0.8194], ["O", 0.9833, 0.4427, 0.7073], ["O", 0.7957, 0.8306, 0.7189], ["Ge", 0.5164, 0.386, 0.8955], ["O", 0.2513, 0.615, 0.8189], ["O", 0.1222, 0.5404, 0.7586], ["O", 0.5673, 0.8855, 0.7025], ["O", 0.9775, 0.0253, 0.619], ["Ge", 0.4737, 0.008, 0.7639], ["O", 0.8889, 0.647, 0.7003], ["Ge", 0.5766, 0.4942, 0.8349], ["O", 0.2451, 0.3252, 0.6772], ["Ge", 0.5164, 0.9473, 0.6738], ["O", 0.8698, 0.005, 0.9185], ["O", 0.1846, 0.8568, 0.9645], ["O", 0.0887, 0.2852, 0.7359], ["Ge", 0.986, 0.1107, 0.9446], ["O", 0.1689, 0.3079, 0.9641], ["O", 0.9995, 0.1007, 0.6984], ["Ge", 0.9099, 0.7678, 0.725], ["Hf", 0.7778, 0.9642, 0.6948], ["O", 0.1825, 0.0317, 0.6628], ["O", 0.17, 0.8385, 0.6169], ["O", 0.1634, 0.9894, 0.8596], ["Ge", 0.2123, 0.6195, 0.854], ["O", 0.8948, 0.4837, 0.9049], ["O", 0.3502, 0.802, 0.6608], ["O", 0.9723, 0.4594, 0.6134], ["O", 0.2555, 0.7144, 0.9169], ["Ge", 0.3003, 0.6335, 0.6478], ["Ge", 0.8043, 0.0036, 0.6321], ["Ge", 0.1573, 0.569, 0.9399], ["O", 0.0197, 0.0325, 0.77], ["Ge", 0.4142, 0.64, 0.8095], ["O", 0.7911, 0.889, 0.8615], ["Ge", 0.8619, 0.4827, 0.6945], ["Hf", 0.7631, 0.0101, 0.8884], ["O", 0.4048, 0.2663, 0.8673], ["Hf", 0.7862, 0.4859, 0.9374], ["O", 0.3559, 0.0614, 0.9198], ["O", 0.4544, 0.0607, 0.6735], ["O", 0.8501, 0.2988, 0.7608], ["O", 0.4663, 0.4766, 0.9633], ["O", 0.8493, 0.4411, 0.6599]]}, "structure_after_r2scan": {"lattice_angstrom": [[9.567, 5.524, 0.0], [-9.567, 5.524, 0.0], [0.0, 0.0, 48.575]], "sites_fractional": [["Ga", 0.9985, 0.499, 0.5761], ["Ga", 0.1666, 0.8344, 0.5799], ["Ga", 0.997, 0.0035, 0.5791], ["Ga", 0.1668, 0.3352, 0.5758], ["Ga", 0.3312, 0.667, 0.5767], ["Ga", 0.3304, 0.167, 0.5782], ["Ga", 0.4995, 0.5039, 0.5767], ["Ga", 0.6642, 0.8349, 0.5748], ["Ga", 0.4956, 0.003, 0.579], ["Ga", 0.6647, 0.3339, 0.578], ["Ga", 0.8312, 0.6659, 0.5781], ["Ga", 0.8316, 0.1691, 0.5756], ["N", 0.1642, 0.6681, 0.5646], ["N", 0.3291, 0.0015, 0.5643], ["N", 0.1636, 0.166, 0.5647], ["N", 0.3321, 0.501, 0.5636], ["N", 0.4973, 0.8362, 0.5645], ["N", 0.497, 0.3339, 0.5651], ["N", 0.6686, 0.6697, 0.5635], ["N", 0.8334, 0.0024, 0.5638], ["N", 0.6644, 0.168, 0.5645], ["N", 0.8319, 0.5013, 0.5644], ["N", 0.9978, 0.8359, 0.5666], ["N", 0.9996, 0.3333, 0.5631], ["Ga", 0.1664, 0.6676, 0.5244], ["Ga", 0.3326, 0.0, 0.5246], ["Ga", 0.1663, 0.166, 0.5244], ["Ga", 0.3334, 0.5003, 0.5238], ["Ga", 0.4992, 0.8343, 0.5242], ["Ga", 0.4992, 0.3328, 0.5246], ["Ga", 0.6674, 0.6668, 0.5238], ["Ga", 0.8343, 0.0006, 0.5238], ["Ga", 0.6656, 0.1665, 0.5243], ["Ga", 0.8328, 0.5002, 0.5242], ["Ga", 0.0001, 0.8339, 0.5253], ["Ga", 0.0001, 0.3334, 0.5234], ["N", 0.0, 0.5, 0.511], ["N", 0.1667, 0.8333, 0.511], ["N", 0.0, 0.0, 0.511], ["N", 0.1667, 0.3333, 0.511], ["N", 0.3333, 0.6667, 0.511], ["N", 0.3333, 0.1667, 0.511], ["N", 0.5, 0.5, 0.511], ["N", 0.6667, 0.8333, 0.511], ["N", 0.5, 0.0, 0.511], ["N", 0.6667, 0.3333, 0.511], ["N", 0.8333, 0.6667, 0.511], ["N", 0.8333, 0.1667, 0.511], ["Ga", 0.0, 0.5, 0.4707], ["Ga", 0.1667, 0.8333, 0.4707], ["Ga", 0.0, 0.0, 0.4707], ["Ga", 0.1667, 0.3333, 0.4707], ["Ga", 0.3333, 0.6667, 0.4707], ["Ga", 0.3333, 0.1667, 0.4707], ["Ga", 0.5, 0.5, 0.4707], ["Ga", 0.6667, 0.8333, 0.4707], ["Ga", 0.5, 0.0, 0.4707], ["Ga", 0.6667, 0.3333, 0.4707], ["Ga", 0.8333, 0.6667, 0.4707], ["Ga", 0.8333, 0.1667, 0.4707], ["N", 0.1667, 0.6667, 0.4575], ["N", 0.3333, 1.0, 0.4575], ["N", 0.1667, 0.1667, 0.4575], ["N", 0.3333, 0.5, 0.4575], ["N", 0.5, 0.8333, 0.4575], ["N", 0.5, 0.3333, 0.4575], ["N", 0.6667, 0.6667, 0.4575], ["N", 0.8333, 1.0, 0.4575], ["N", 0.6667, 0.1667, 0.4575], ["N", 0.8333, 0.5, 0.4575], ["N", 0.0, 0.8333, 0.4575], ["N", 1.0, 0.3333, 0.4575], ["Ga", 0.1667, 0.6667, 0.4172], ["Ga", 0.3333, 1.0, 0.4172], ["Ga", 0.1667, 0.1667, 0.4172], ["Ga", 0.3333, 0.5, 0.4172], ["Ga", 0.5, 0.8333, 0.4172], ["Ga", 0.5, 0.3333, 0.4172], ["Ga", 0.6667, 0.6667, 0.4172], ["Ga", 0.8333, 1.0, 0.4172], ["Ga", 0.6667, 0.1667, 0.4172], ["Ga", 0.8333, 0.5, 0.4172], ["Ga", 0.0, 0.8333, 0.4172], ["Ga", 1.0, 0.3333, 0.4172], ["N", 0.0, 0.5, 0.404], ["N", 0.1667, 0.8333, 0.404], ["N", 0.0, 0.0, 0.404], ["N", 0.1667, 0.3333, 0.404], ["N", 0.3333, 0.6667, 0.404], ["N", 0.3333, 0.1667, 0.404], ["N", 0.5, 0.5, 0.404], ["N", 0.6667, 0.8333, 0.404], ["N", 0.5, 0.0, 0.404], ["N", 0.6667, 0.3333, 0.404], ["N", 0.8333, 0.6667, 0.404], ["N", 0.8333, 0.1667, 0.404], ["Ga", 0.0, 0.5, 0.3637], ["Ga", 0.1667, 0.8333, 0.3637], ["Ga", 0.0, 0.0, 0.3637], ["Ga", 0.1667, 0.3333, 0.3637], ["Ga", 0.3333, 0.6667, 0.3637], ["Ga", 0.3333, 0.1667, 0.3637], ["Ga", 0.5, 0.5, 0.3637], ["Ga", 0.6667, 0.8333, 0.3637], ["Ga", 0.5, 0.0, 0.3637], ["Ga", 0.6667, 0.3333, 0.3637], ["Ga", 0.8333, 0.6667, 0.3637], ["Ga", 0.8333, 0.1667, 0.3637], ["N", 0.1667, 0.6667, 0.3506], ["N", 0.3333, 1.0, 0.3506], ["N", 0.1667, 0.1667, 0.3506], ["N", 0.3333, 0.5, 0.3506], ["N", 0.5, 0.8333, 0.3506], ["N", 0.5, 0.3333, 0.3506], ["N", 0.6667, 0.6667, 0.3506], ["N", 0.8333, 1.0, 0.3506], ["N", 0.6667, 0.1667, 0.3506], ["N", 0.8333, 0.5, 0.3506], ["N", 0.0, 0.8333, 0.3506], ["N", 1.0, 0.3333, 0.3506], ["H", 0.3333, 1.0, 0.3296], ["H", 0.1667, 0.1667, 0.3296], ["H", 0.3333, 0.5, 0.3296], ["H", 0.5, 0.8333, 0.3296], ["H", 0.6667, 0.6667, 0.3296], ["H", 0.6667, 0.1667, 0.3296], ["H", 0.8333, 0.5, 0.3296], ["H", 0.0, 0.8333, 0.3296], ["H", 1.0, 0.3333, 0.3296], ["Ga", 0.0034, 0.5042, 0.9984], ["Ga", 0.1693, 0.8345, 0.0007], ["Ga", 0.0006, 0.9936, 0.0019], ["Ga", 0.1704, 0.3355, 0.0019], ["Ga", 0.3293, 0.662, 0.9997], ["Ga", 0.3357, 0.1679, 0.002], ["Ga", 0.499, 0.4975, 0.0017], ["Ga", 0.6657, 0.825, 0.9987], ["Ga", 0.5041, 0.0048, 0.9976], ["Ga", 0.6691, 0.3303, 0.0009], ["Ga", 0.8344, 0.6638, 1.0], ["Ga", 0.8417, 0.1653, 0.9984], ["N", 0.1668, 0.667, 0.0134], ["N", 0.3387, 0.0029, 0.0133], ["N", 0.1674, 0.1646, 0.014], ["N", 0.3355, 0.5005, 0.0147], ["N", 0.4997, 0.8333, 0.0107], ["N", 0.5032, 0.3328, 0.0139], ["N", 0.667, 0.6622, 0.0138], ["N", 0.8318, 0.9944, 0.0126], ["N", 0.6742, 0.1653, 0.0124], ["N", 0.8357, 0.4967, 0.0131], ["N", 0.9999, 0.8285, 0.0141], ["N", 0.0029, 0.3367, 0.0124], ["Ga", 0.1662, 0.6662, 0.0533], ["Ga", 0.3345, 0.0002, 0.0534], ["Ga", 0.1668, 0.1664, 0.054], ["Ga", 0.3337, 0.5005, 0.0541], ["Ga", 0.4999, 0.8337, 0.0521], ["Ga", 0.5008, 0.3337, 0.0539], ["Ga", 0.6671, 0.6665, 0.0535], ["Ga", 0.8324, 0.9992, 0.053], ["Ga", 0.6678, 0.1659, 0.0528], ["Ga", 0.8342, 0.4998, 0.0531], ["Ga", 0.9998, 0.8322, 0.0537], ["Ga", 0.9997, 0.3342, 0.0529], ["N", 0.0, 0.5, 0.0666], ["N", 0.1667, 0.8333, 0.0666], ["N", 0.0, 0.0, 0.0666], ["N", 0.1667, 0.3333, 0.0666], ["N", 0.3333, 0.6667, 0.0666], ["N", 0.3333, 0.1667, 0.0666], ["N", 0.5, 0.5, 0.0666], ["N", 0.6667, 0.8333, 0.0666], ["N", 0.5, 0.0, 0.0666], ["N", 0.6667, 0.3333, 0.0666], ["N", 0.8333, 0.6667, 0.0666], ["N", 0.8333, 0.1667, 0.0666], ["Ga", 0.0, 0.5, 0.1069], ["Ga", 0.1667, 0.8333, 0.1069], ["Ga", 0.0, 0.0, 0.1069], ["Ga", 0.1667, 0.3333, 0.1069], ["Ga", 0.3333, 0.6667, 0.1069], ["Ga", 0.3333, 0.1667, 0.1069], ["Ga", 0.5, 0.5, 0.1069], ["Ga", 0.6667, 0.8333, 0.1069], ["Ga", 0.5, 0.0, 0.1069], ["Ga", 0.6667, 0.3333, 0.1069], ["Ga", 0.8333, 0.6667, 0.1069], ["Ga", 0.8333, 0.1667, 0.1069], ["N", 0.1667, 0.6667, 0.1201], ["N", 0.3333, 1.0, 0.1201], ["N", 0.1667, 0.1667, 0.1201], ["N", 0.3333, 0.5, 0.1201], ["N", 0.5, 0.8333, 0.1201], ["N", 0.5, 0.3333, 0.1201], ["N", 0.6667, 0.6667, 0.1201], ["N", 0.8333, 1.0, 0.1201], ["N", 0.6667, 0.1667, 0.1201], ["N", 0.8333, 0.5, 0.1201], ["N", 0.0, 0.8333, 0.1201], ["N", 1.0, 0.3333, 0.1201], ["Ga", 0.1667, 0.6667, 0.1604], ["Ga", 0.3333, 1.0, 0.1604], ["Ga", 0.1667, 0.1667, 0.1604], ["Ga", 0.3333, 0.5, 0.1604], ["Ga", 0.5, 0.8333, 0.1604], ["Ga", 0.5, 0.3333, 0.1604], ["Ga", 0.6667, 0.6667, 0.1604], ["Ga", 0.8333, 1.0, 0.1604], ["Ga", 0.6667, 0.1667, 0.1604], ["Ga", 0.8333, 0.5, 0.1604], ["Ga", 0.0, 0.8333, 0.1604], ["Ga", 1.0, 0.3333, 0.1604], ["N", 0.0, 0.5, 0.1736], ["N", 0.1667, 0.8333, 0.1736], ["N", 0.0, 0.0, 0.1736], ["N", 0.1667, 0.3333, 0.1736], ["N", 0.3333, 0.6667, 0.1736], ["N", 0.3333, 0.1667, 0.1736], ["N", 0.5, 0.5, 0.1736], ["N", 0.6667, 0.8333, 0.1736], ["N", 0.5, 0.0, 0.1736], ["N", 0.6667, 0.3333, 0.1736], ["N", 0.8333, 0.6667, 0.1736], ["N", 0.8333, 0.1667, 0.1736], ["Ga", 0.0, 0.5, 0.2139], ["Ga", 0.1667, 0.8333, 0.2139], ["Ga", 0.0, 0.0, 0.2139], ["Ga", 0.1667, 0.3333, 0.2139], ["Ga", 0.3333, 0.6667, 0.2139], ["Ga", 0.3333, 0.1667, 0.2139], ["Ga", 0.5, 0.5, 0.2139], ["Ga", 0.6667, 0.8333, 0.2139], ["Ga", 0.5, 0.0, 0.2139], ["Ga", 0.6667, 0.3333, 0.2139], ["Ga", 0.8333, 0.6667, 0.2139], ["Ga", 0.8333, 0.1667, 0.2139], ["N", 0.1667, 0.6667, 0.227], ["N", 0.3333, 1.0, 0.227], ["N", 0.1667, 0.1667, 0.227], ["N", 0.3333, 0.5, 0.227], ["N", 0.5, 0.8333, 0.227], ["N", 0.5, 0.3333, 0.227], ["N", 0.6667, 0.6667, 0.227], ["N", 0.8333, 1.0, 0.227], ["N", 0.6667, 0.1667, 0.227], ["N", 0.8333, 0.5, 0.227], ["N", 0.0, 0.8333, 0.227], ["N", 1.0, 0.3333, 0.227], ["H", 0.3333, 1.0, 0.248], ["H", 0.1667, 0.1667, 0.248], ["H", 0.3333, 0.5, 0.248], ["H", 0.5, 0.8333, 0.248], ["H", 0.6667, 0.6667, 0.248], ["H", 0.6667, 0.1667, 0.248], ["H", 0.8333, 0.5, 0.248], ["H", 0.0, 0.8333, 0.248], ["H", 1.0, 0.3333, 0.248], ["Ge", 0.0436, 0.3715, 0.762], ["O", 0.7212, 0.6601, 0.822], ["O", 0.4227, 0.6453, 0.7732], ["Ge", 0.4988, 0.1702, 0.9417], ["O", 0.9876, 0.2295, 0.6575], ["O", 0.8031, 0.8811, 0.6593], ["O", 0.9584, 0.9067, 0.8143], ["O", 0.4768, 0.0231, 0.6151], ["O", 0.3186, 0.1904, 0.7225], ["Hf", 0.3206, 0.6703, 0.7442], ["O", 0.8609, 0.2198, 0.8851], ["O", 0.942, 0.729, 0.8574], ["Hf", 0.3196, 0.9959, 0.6388], ["Ge", 0.9039, 0.8668, 0.7794], ["Hf", 0.1207, 0.1071, 0.73], ["Ge", 0.7551, 0.2447, 0.7317], ["O", 0.5939, 0.3034, 0.9138], ["O", 0.6621, 0.3396, 0.6156], ["O", 0.8175, 0.1693, 0.7091], ["Ge", 0.2983, 0.3094, 0.9444], ["Ge", 0.2494, 0.1777, 0.8538], ["O", 0.3552, 0.1963, 0.9621], ["Hf", 0.0707, 0.3333, 0.6941], ["O", 0.2139, 0.7805, 0.8594], ["O", 0.8335, 0.0722, 0.8136], ["O", 0.5509, 0.822, 0.8187], ["O", 0.7235, 0.3763, 0.7155], ["O", 0.3738, 0.3801, 0.9129], ["O", 0.6879, 0.8521, 0.6131], ["O", 0.0668, 0.8321, 0.9075], ["O", 0.4191, 0.0837, 0.79], ["O", 0.2721, 0.1899, 0.815], ["O", 0.1547, 0.3298, 0.6143], ["Ge", 0.5812, 0.6332, 0.9427], ["O", 0.2942, 0.5463, 0.7102], ["O", 0.3352, 0.6604, 0.6138], ["O", 0.6545, 0.5524, 0.9213], ["O", 0.6244, 0.5229, 0.8702], ["O", 0.8092, 0.6444, 0.6173], ["Ge", 0.7524, 0.4813, 0.6363], ["O", 0.6334, 0.0208, 0.7736], ["O", 0.0146, 0.9891, 0.964], ["O", 0.4713, 0.3422, 0.7679], ["O", 0.8211, 0.6364, 0.9632], ["O", 0.6602, 0.7851, 0.9618], ["O", 0.7379, 0.8448, 0.7762], ["O", 0.9024, 0.7327, 0.7602], ["Ge", 0.1045, 0.8338, 0.8732], ["O", 0.1035, 0.1984, 0.8494], ["Hf", 0.0373, 0.1451, 0.8112], ["Ge", 0.4205, 0.7514, 0.9018], ["O", 0.4548, 0.6195, 0.6629], ["Ge", 0.4351, 0.2467, 0.7985], ["O", 0.0844, 0.3176, 0.7921], ["O", 0.6582, 0.3241, 0.9623], ["O", 0.4365, 0.5097, 0.8229], ["O", 0.8502, 0.171, 0.6141], ["O", 0.5697, 0.1618, 0.7398], ["Hf", 0.5076, 0.3209, 0.7298], ["O", 0.5163, 0.0451, 0.9605], ["O", 0.2984, 0.157, 0.6168], ["O", 0.52, 0.5461, 0.6129], ["Hf", 0.6477, 0.6731, 0.6389], ["Hf", 0.1596, 0.1669, 0.6431], ["O", 0.1448, 0.1556, 0.9261], ["O", 0.3705, 0.6583, 0.8701], ["Ge", 0.3924, 0.4924, 0.6901], ["O", 0.0017, 0.526, 0.959], ["O", 0.6929, 0.0252, 0.6579], ["O", 0.2905, 0.6098, 0.9637], ["Ge", 0.0178, 0.349, 0.6296], ["Hf", 0.1685, 0.9701, 0.9362], ["Ge", 0.9765, 0.3966, 0.8921], ["Ge", 0.8463, 0.7944, 0.8425], ["O", 0.1057, 0.4278, 0.9173], ["O", 0.0872, 0.9196, 0.7235], ["O", 0.0618, 0.4727, 0.8606], ["O", 0.514, 0.4809, 0.7101], ["O", 0.149, 0.4929, 0.6578], ["O", 0.5624, 0.9194, 0.8956], ["O", 0.6622, 0.5273, 0.6604], ["Ge", 0.6869, 0.9394, 0.7976], ["O", 0.4879, 0.6576, 0.9171], ["O", 0.883, 0.1662, 0.9613], ["O", 0.36, 0.8649, 0.7498], ["O", 0.577, 0.3562, 0.8193], ["O", 0.9917, 0.4516, 0.7069], ["O", 0.8024, 0.8375, 0.7182], ["Ge", 0.523, 0.399, 0.8962], ["O", 0.2579, 0.6234, 0.8188], ["O", 0.1357, 0.5523, 0.7582], ["O", 0.575, 0.8945, 0.7029], ["O", 0.9834, 0.0302, 0.6189], ["Ge", 0.4823, 0.0203, 0.7644], ["O", 0.9063, 0.6597, 0.7004], ["Ge", 0.5827, 0.5023, 0.8354], ["O", 0.2538, 0.3327, 0.6773], ["Ge", 0.5224, 0.9536, 0.674], ["O", 0.865, 0.001, 0.9181], ["O", 0.1808, 0.8554, 0.9641], ["O", 0.0983, 0.2959, 0.7357], ["Ge", 0.9805, 0.106, 0.9442], ["O", 0.1727, 0.3176, 0.9644], ["O", 0.0078, 0.1096, 0.6984], ["Ge", 0.9199, 0.7794, 0.7246], ["Hf", 0.786, 0.9731, 0.6945], ["O", 0.1891, 0.0385, 0.6628], ["O", 0.176, 0.8421, 0.6171], ["O", 0.1796, 0.0032, 0.8603], ["Ge", 0.2168, 0.6262, 0.8539], ["O", 0.8949, 0.4845, 0.9048], ["O", 0.356, 0.8072, 0.6616], ["O", 0.9796, 0.4649, 0.6135], ["O", 0.2586, 0.7181, 0.9163], ["Ge", 0.3076, 0.6412, 0.6478], ["Ge", 0.8097, 0.0063, 0.6319], ["Ge", 0.1615, 0.5744, 0.9399], ["O", 0.0305, 0.0448, 0.7697], ["Ge", 0.4215, 0.6491, 0.8097], ["O", 0.7988, 0.8966, 0.8609], ["Ge", 0.8709, 0.4928, 0.6942], ["Hf", 0.7656, 0.014, 0.8877], ["O", 0.412, 0.2865, 0.8665], ["Hf", 0.7885, 0.4883, 0.9377], ["O", 0.3566, 0.0643, 0.9196], ["O", 0.4604, 0.0671, 0.6734], ["O", 0.8618, 0.3116, 0.7604], ["O", 0.4677, 0.4814, 0.9632], ["O", 0.8562, 0.449, 0.6597]]}, "definitions": "The barrier for holes is the channel's valence edge less the insulator's, and that for electrons is the insulator's conduction edge less the channel's. By our own rule, the glass's valence edge passes over one filled level for every 20 anions, which in oxides usually puts it 0.2 to 0.7 eV under the highest, and with nitrogen can put it further. Its conduction edge passes over up to as many empty levels that are spread over fewer than ten atoms.", "run_times": ["r²SCAN and HSE06 on the channel's crystal (4 atoms): 11 s on 16 vCPUs (Intel Xeon).", "melt, quench and vibrations of the glass with PET-MAD, 6 runs (111 atoms): 2,242 to 2,909 s each on 4 vCPUs (AMD EPYC).", "r²SCAN relaxation of the glass in the DFT code, 6 runs (111 atoms): 162 to 898 s each on 16 vCPUs (AMD EPYC).", "levels of the glass in the DFT code, once with HSE06 and twice with dielectric-dependent PBE0, 6 runs (111 atoms): 508 to 974 s each on 16 vCPUs (AMD EPYC).", "melt and quench of the insulator on the channel with PET-MAD, 10 runs (297 atoms): 1,181 to 2,444 s each on 16 vCPUs (AMD EPYC, Intel Xeon).", "r²SCAN relaxation of the stack in the DFT code, 10 runs (387 atoms): 442 to 1,421 s each on 16 vCPUs (AMD EPYC, Intel Xeon)."]}